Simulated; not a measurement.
{"material": "amorphous B₀.₆Sc₀.₄O₁.₅ on monolayer WSe₂", "family": "amorphous insulators on monolayer channels", "design": {"channel": "WSe2", "host": "B", "guest": "Sc", "share": 0.4, "nitrogen": 0}, "what": "one periodic stack of amorphous B₀.₆Sc₀.₄O₁.₅ and monolayer WSe₂, with two interfaces", "formula": "Sc23W12B35H8O91Se24", "method": "A stack is periodic, with one perfect trigonal prismatic sheet of 12 formula units between the two faces of a film of the insulator. The film was melted and quenched alone by the learned potential PET-MAD, with every mass set to 25 u, and four hydrogens on each face, which extra anions balance (two H₂O in an oxide). Restraints kept it within 21 Å, the anions apart, and each hydrogen on an anion near its face. That potential, with D3's dispersion, laid the sheet on the film and set the stack's height. Then r²SCAN+rVV10 relaxed its atoms for up to about eight steps at Γ, and r²SCAN at one other k-point lined up the sheet and the film's middle by the potentials at their atoms. The insulator's edges are medians over 6 cells of the glass alone, which PET-MAD quenched and r²SCAN relaxed. They are from PBE0 with 1/ε∞ of exact exchange, in one snapshot of PET-MAD's zero-point and 300 K vibrations. The sheet is cut from the 2H crystal, as r²SCAN+rVV10 relaxes that. Its edges are the free sheet's in HSE06, each moved as spin–orbit coupling moves r²SCAN's. The code is our DFT code, but for the crystal, the spin–orbit shifts and the glass's ε∞, which are VASP's.", "check_against_measurements": {"summary": "This method failed its check, against 20 barriers for holes by photoemission on MoS₂ and WS₂ of one or more layers. A change of insulator was 1.31 eV off (root mean square), where 0.5 was allowed and predicting no change gives 1.28. The values were 1.0 eV off, and the worst, one each of TiO₂ and ZnO, 2.5 eV. Three changes of channel on silica were 0.95 eV off, against 0.57. Six conduction edges by internal photoemission were from 0.4 eV too low to 1.4 eV too high. These figures are from before hydrogen was tethered to the anions in the melt. The channel's gap, which the barrier for electrons subtracts, is unchecked, as are the density, the permittivity and the bonds.", "properties": {}}, "caveats": ["The barriers rest on the dipoles of the film's faces, which the potential and the assumed amount of hydrogen set, and the standard errors leave that out. The potential feels no long-range field, and nothing keeps a film unpolarised. So a stack's barriers are for the film's middle, between faces whose own can differ by 2 eV. An insulator that is grown on a sheet may meet it quite differently, and its screening of the sheet's gap isn't included.", "A stack has a gap if r²SCAN gives it over 0.3 eV at its one k-point. The others are averaged in, and the mean is unsound if they are the majority.", "By our own rule, a cell is partly crystallised if its cations' strongest Bragg peak is over half a perfect crystal's. Glassy ones have 0.15 to 0.4 of it, and some lie between.", "The hybrid's gaps of these glasses can miss those of real films by about 2 eV either way. Silica's is 9.9 eV against a measured 8.9 (Afanas'ev and Stesmans, 2000).", "The quick quench leaves defects in some films, such as molecules of water, or silicon with under four anions."], "this_stack": {"electron_barrier_ev": 2.379, "hole_barrier_ev": 3.621, "r2scan_gap_at_one_k_point_ev": 2.289}, "mean_of_all_stacks": {"electron_barrier_ev": 2.166, "hole_barrier_ev": 3.831, "percent_with_a_gap": 100.0}, "partly_crystallised": false, "strongest_bragg_peak_of_the_cations": 0.174, "closest_pair_across_without_hydrogen": {"atoms": "Se–O", "angstrom": 2.97}, "hydrogens_on_no_anion": 0, "quench_ps": 15.6, "structure_from_learned_potential": {"lattice_angstrom": [[11.424, 0.0, 0.0], [-5.712, 9.894, 0.0], [0.0, 0.0, 25.605]], "sites_fractional": [["W", 0.1606, 0.655, 0.0646], ["Se", 0.8268, 0.3201, 0.9995], ["Se", 0.8258, 0.3218, 0.1291], ["W", 0.3265, 0.988, 0.065], ["Se", 0.9947, 0.656, 0.9992], ["Se", 0.9931, 0.6549, 0.1287], ["W", 0.1589, 0.1544, 0.066], ["Se", 0.8273, 0.8234, 0.9995], ["Se", 0.826, 0.8206, 0.1297], ["W", 0.3264, 0.4884, 0.0653], ["Se", 0.9921, 0.154, 0.0015], ["Se", 0.9922, 0.1547, 0.131], ["W", 0.4929, 0.8215, 0.0649], ["Se", 0.1595, 0.487, 0.0], ["Se", 0.16, 0.4889, 0.1301], ["W", 0.4924, 0.3206, 0.0645], ["Se", 0.1606, 0.99, 0.0001], ["Se", 0.1595, 0.9873, 0.1302], ["W", 0.6597, 0.6565, 0.0638], ["Se", 0.3246, 0.32, 0.0009], ["Se", 0.3274, 0.322, 0.1303], ["W", 0.8255, 0.9879, 0.0656], ["Se", 0.4917, 0.6546, 0.9995], ["Se", 0.494, 0.6553, 0.1298], ["W", 0.6594, 0.154, 0.0648], ["Se", 0.3268, 0.822, 0.9996], ["Se", 0.3264, 0.8214, 0.1299], ["W", 0.8276, 0.4882, 0.0635], ["Se", 0.4932, 0.154, 0.0001], ["Se", 0.4933, 0.1555, 0.1299], ["W", 0.9934, 0.8223, 0.0645], ["Se", 0.6592, 0.4877, 0.9991], ["Se", 0.661, 0.4897, 0.1272], ["W", 0.9929, 0.3211, 0.0654], ["Se", 0.6599, 0.9879, 0.9998], ["Se", 0.6587, 0.9879, 0.1304], ["O", 0.1316, 0.9807, 0.3098], ["Sc", 0.4823, 0.0255, 0.4273], ["Sc", 0.5818, 0.9383, 0.7183], ["O", 0.0359, 0.3307, 0.3122], ["B", 0.9501, 0.4814, 0.4299], ["B", 0.966, 0.3267, 0.6136], ["O", 0.5532, 0.4919, 0.6662], ["O", 0.0733, 0.3426, 0.8377], ["O", 0.3183, 0.3645, 0.7131], ["B", 0.2311, 0.1067, 0.3227], ["B", 0.6975, 0.812, 0.3219], ["Sc", 0.4352, 0.5639, 0.7109], ["Sc", 0.7163, 0.1405, 0.8096], ["O", 0.9123, 0.0873, 0.7113], ["B", 0.6844, 0.5573, 0.6554], ["B", 0.6609, 0.1551, 0.3287], ["O", 0.9662, 0.5438, 0.7016], ["O", 0.0369, 0.5297, 0.2916], ["B", 0.3814, 0.0968, 0.6614], ["O", 0.2475, 0.5344, 0.2992], ["B", 0.7301, 0.7638, 0.7041], ["O", 0.0975, 0.3668, 0.6304], ["Sc", 0.3022, 0.3947, 0.3329], ["B", 0.8032, 0.7023, 0.827], ["O", 0.734, 0.2537, 0.2996], ["O", 0.8793, 0.8403, 0.8425], ["B", 0.2847, 0.4816, 0.5369], ["Sc", 0.8597, 0.4885, 0.7663], ["O", 0.9128, 0.1461, 0.3673], ["O", 0.5911, 0.1431, 0.8598], ["O", 0.36, 0.9757, 0.8584], ["O", 0.0887, 0.5524, 0.4201], ["O", 0.7661, 0.5212, 0.6291], ["O", 0.6113, 0.7629, 0.6878], ["O", 0.5505, 0.5397, 0.7673], ["O", 0.6186, 0.1249, 0.7379], ["O", 0.0219, 0.8174, 0.4099], ["Sc", 0.9582, 0.8486, 0.3352], ["O", 0.0728, 0.3869, 0.747], ["O", 0.1694, 0.9966, 0.829], ["O", 0.8733, 0.1974, 0.624], ["B", 0.0267, 0.2647, 0.3588], ["B", 0.3012, 0.8582, 0.6906], ["Sc", 0.7206, 0.8461, 0.487], ["O", 0.7365, 0.7377, 0.3517], ["O", 0.1792, 0.4977, 0.5187], ["O", 0.0752, 0.1765, 0.8933], ["O", 0.2942, 0.9617, 0.4615], ["Sc", 0.0507, 0.5682, 0.533], ["O", 0.1342, 0.3244, 0.3928], ["Sc", 0.4747, 0.3349, 0.7375], ["O", 0.2075, 0.9318, 0.549], ["B", 0.0088, 0.214, 0.8593], ["B", 0.4618, 0.1074, 0.8663], ["B", 0.5844, 0.5282, 0.8166], ["B", 0.3385, 0.6258, 0.8231], ["O", 0.6557, 0.5032, 0.4424], ["Sc", 0.6711, 0.8536, 0.6068], ["O", 0.9378, 0.4162, 0.5875], ["O", 0.4885, 0.5164, 0.3031], ["O", 0.8805, 0.1215, 0.8437], ["Sc", 0.5773, 0.5689, 0.3878], ["O", 0.334, 0.1723, 0.7753], ["B", 0.2256, 0.8825, 0.5025], ["Sc", 0.5766, 0.5453, 0.5086], ["O", 0.0773, 0.1035, 0.6556], ["Sc", 0.3867, 0.7212, 0.3433], ["O", 0.6545, 0.7134, 0.5546], ["O", 0.6177, 0.109, 0.4851], ["B", 0.6311, 0.2314, 0.7049], ["Sc", 0.8777, 0.9896, 0.7851], ["O", 0.2, 0.7402, 0.3317], ["B", 0.8798, 0.0401, 0.4021], ["O", 0.3681, 0.972, 0.6596], ["Sc", 0.1221, 0.2519, 0.7187], ["B", 0.9639, 0.8841, 0.4348], ["O", 0.4204, 0.1953, 0.8853], ["O", 0.1645, 0.7773, 0.6916], ["O", 0.8525, 0.9392, 0.6336], ["B", 0.226, 0.9246, 0.8472], ["O", 0.5843, 0.0573, 0.3571], ["O", 0.0796, 0.6006, 0.7969], ["O", 0.557, 0.4062, 0.2408], ["Sc", 0.1842, 0.7786, 0.4123], ["O", 0.1022, 0.1214, 0.7772], ["O", 0.2838, 0.1212, 0.6415], ["B", 0.1634, 0.6897, 0.8332], ["O", 0.5382, 0.394, 0.8322], ["B", 0.9329, 0.0389, 0.6656], ["B", 0.1129, 0.467, 0.3004], ["O", 0.8785, 0.3353, 0.7989], ["B", 0.1157, 0.849, 0.5847], ["O", 0.3783, 0.8246, 0.4052], ["B", 0.6525, 0.0706, 0.5306], ["O", 0.6729, 0.3559, 0.7343], ["Sc", 0.1694, 0.6072, 0.727], ["O", 0.6596, 0.4699, 0.3245], ["O", 0.8105, 0.4729, 0.2326], ["B", 0.2269, 0.477, 0.6287], ["O", 0.6602, 0.9551, 0.5379], ["O", 0.4192, 0.595, 0.8542], ["O", 0.2398, 0.2194, 0.3016], ["O", 0.9638, 0.9811, 0.3984], ["O", 0.6737, 0.6335, 0.8474], ["O", 0.3597, 0.4657, 0.4997], ["O", 0.905, 0.8606, 0.4809], ["O", 0.8149, 0.9052, 0.2928], ["B", 0.0773, 0.6612, 0.311], ["O", 0.4897, 0.2043, 0.6831], ["O", 0.4128, 0.3516, 0.3871], ["O", 0.774, 0.9919, 0.4327], ["O", 0.6324, 0.3902, 0.532], ["O", 0.5914, 0.6793, 0.453], ["O", 0.6795, 0.157, 0.573], ["O", 0.328, 0.119, 0.3605], ["O", 0.6844, 0.962, 0.783], ["O", 0.3409, 0.3453, 0.881], ["O", 0.6523, 0.0066, 0.6453], ["O", 0.3764, 0.5701, 0.3875], ["O", 0.33, 0.6001, 0.7716], ["B", 0.0099, 0.3613, 0.7948], ["O", 0.8504, 0.6396, 0.7976], ["Sc", 0.9628, 0.6829, 0.6609], ["O", 0.8509, 0.4244, 0.3933], ["O", 0.9024, 0.4645, 0.4811], ["O", 0.8072, 0.8261, 0.7441], ["B", 0.1481, 0.0434, 0.6389], ["Sc", 0.2334, 0.485, 0.4391], ["B", 0.2071, 0.101, 0.7938], ["B", 0.7257, 0.1426, 0.6278], ["Sc", 0.824, 0.4572, 0.3168], ["O", 0.3137, 0.49, 0.5889], ["B", 0.4346, 0.3111, 0.8659], ["B", 0.5672, 0.4647, 0.2897], ["O", 0.7738, 0.6884, 0.6747], ["O", 0.7066, 0.2448, 0.6568], ["O", 0.5124, 0.2214, 0.4174], ["O", 0.2767, 0.6857, 0.849], ["B", 0.4176, 0.235, 0.3881], ["O", 0.2755, 0.5674, 0.6678], ["O", 0.3739, 0.8178, 0.7197], ["O", 0.1644, 0.7455, 0.4941], ["O", 0.1401, 0.7877, 0.8525], ["Sc", 0.7273, 0.3582, 0.5892], ["O", 0.0797, 0.9077, 0.6248], ["O", 0.577, 0.8037, 0.319], ["O", 0.0506, 0.7108, 0.5868], ["Sc", 0.6813, 0.3561, 0.4602], ["O", 0.9664, 0.6768, 0.3136], ["H", 0.8732, 0.543, 0.2094], ["H", 0.7177, 0.4484, 0.223], ["H", 0.8139, 0.9801, 0.2762], ["H", 0.4872, 0.4057, 0.2195], ["H", 0.1728, 0.2392, 0.8934], ["H", 0.4327, 0.6347, 0.8884], ["H", 0.3577, 0.4327, 0.8674], ["H", 0.8496, 0.8543, 0.8759]]}, "structure_after_r2scan": {"lattice_angstrom": [[11.424, 0.0, 0.0], [-5.712, 9.894, 0.0], [0.0, 0.0, 25.605]], "sites_fractional": [["W", 0.1318, 0.5799, 0.0589], ["Se", 0.797, 0.2455, 0.9935], ["Se", 0.797, 0.2473, 0.1244], ["W", 0.2966, 0.9129, 0.0596], ["Se", 0.9645, 0.5806, 0.9937], ["Se", 0.9645, 0.5798, 0.1229], ["W", 0.1294, 0.079, 0.0604], ["Se", 0.7972, 0.7477, 0.9939], ["Se", 0.7966, 0.7454, 0.1248], ["W", 0.2965, 0.4127, 0.0596], ["Se", 0.9618, 0.0774, 0.9954], ["Se", 0.9625, 0.0799, 0.1254], ["W", 0.4634, 0.747, 0.0596], ["Se", 0.1305, 0.4128, 0.9939], ["Se", 0.1303, 0.4133, 0.1247], ["W", 0.4629, 0.246, 0.0593], ["Se", 0.1307, 0.9146, 0.9941], ["Se", 0.1298, 0.9122, 0.1251], ["W", 0.6308, 0.5803, 0.0589], ["Se", 0.2945, 0.2443, 0.9952], ["Se", 0.2973, 0.2468, 0.1253], ["W", 0.7957, 0.9122, 0.0603], ["Se", 0.463, 0.58, 0.9943], ["Se", 0.4642, 0.58, 0.1245], ["W", 0.6304, 0.0801, 0.0594], ["Se", 0.2976, 0.7474, 0.9939], ["Se", 0.2967, 0.7462, 0.1248], ["W", 0.7966, 0.4124, 0.0583], ["Se", 0.4634, 0.0794, 0.9944], ["Se", 0.4636, 0.08, 0.1248], ["W", 0.9637, 0.7476, 0.0591], ["Se", 0.6291, 0.4124, 0.9934], ["Se", 0.6306, 0.4134, 0.1234], ["W", 0.9635, 0.2465, 0.0594], ["Se", 0.6304, 0.9132, 0.9944], ["Se", 0.6293, 0.9134, 0.1251], ["O", 0.1426, 0.9874, 0.3136], ["Sc", 0.4942, 0.0395, 0.4274], ["Sc", 0.5882, 0.9605, 0.7206], ["O", 0.0497, 0.3424, 0.3138], ["B", 0.9625, 0.4967, 0.4317], ["B", 0.9747, 0.3459, 0.6156], ["O", 0.5587, 0.5136, 0.6672], ["O", 0.078, 0.3732, 0.8379], ["O", 0.3194, 0.3907, 0.7083], ["B", 0.2403, 0.1148, 0.326], ["B", 0.7079, 0.8199, 0.3228], ["Sc", 0.4379, 0.5887, 0.714], ["Sc", 0.7213, 0.1641, 0.8119], ["O", 0.9164, 0.1083, 0.7115], ["B", 0.6903, 0.58, 0.6565], ["B", 0.6735, 0.1641, 0.3297], ["O", 0.9685, 0.5675, 0.7018], ["O", 0.0477, 0.5403, 0.2921], ["B", 0.3872, 0.1144, 0.6595], ["O", 0.2592, 0.5464, 0.3007], ["B", 0.7357, 0.7859, 0.7064], ["O", 0.1047, 0.386, 0.6344], ["Sc", 0.3095, 0.404, 0.3348], ["B", 0.8058, 0.7302, 0.8261], ["O", 0.7516, 0.2642, 0.3022], ["O", 0.8878, 0.8669, 0.843], ["B", 0.2947, 0.4986, 0.5397], ["Sc", 0.8597, 0.5118, 0.7668], ["O", 0.925, 0.1578, 0.3691], ["O", 0.5956, 0.168, 0.8615], ["O", 0.3644, 0.0017, 0.8552], ["O", 0.1011, 0.5678, 0.422], ["O", 0.7711, 0.5456, 0.6286], ["O", 0.6155, 0.783, 0.6903], ["O", 0.5407, 0.5446, 0.7703], ["O", 0.6232, 0.1466, 0.7393], ["O", 0.0297, 0.8269, 0.4128], ["Sc", 0.9663, 0.8568, 0.3373], ["O", 0.0749, 0.4122, 0.7467], ["O", 0.1756, 0.0265, 0.8266], ["O", 0.882, 0.2152, 0.624], ["B", 0.0381, 0.2773, 0.3609], ["B", 0.3057, 0.8785, 0.6903], ["Sc", 0.7288, 0.8612, 0.4892], ["O", 0.7463, 0.7458, 0.353], ["O", 0.1905, 0.5167, 0.5212], ["O", 0.0835, 0.2098, 0.8943], ["O", 0.3067, 0.9776, 0.4616], ["Sc", 0.0619, 0.5879, 0.5347], ["O", 0.1435, 0.3389, 0.3958], ["Sc", 0.4764, 0.3563, 0.7302], ["O", 0.2152, 0.9503, 0.5483], ["B", 0.0168, 0.2451, 0.8598], ["B", 0.4655, 0.1321, 0.8665], ["B", 0.587, 0.5499, 0.8195], ["B", 0.339, 0.6498, 0.8247], ["O", 0.6641, 0.5157, 0.4441], ["Sc", 0.6749, 0.8714, 0.6087], ["O", 0.9485, 0.4372, 0.5901], ["O", 0.4959, 0.5175, 0.3046], ["O", 0.8894, 0.1503, 0.8436], ["Sc", 0.5862, 0.5799, 0.3894], ["O", 0.3417, 0.2059, 0.7738], ["B", 0.2375, 0.8999, 0.5028], ["Sc", 0.5881, 0.5606, 0.5108], ["O", 0.0811, 0.1228, 0.6556], ["Sc", 0.3976, 0.7336, 0.344], ["O", 0.6609, 0.7306, 0.5568], ["O", 0.6282, 0.1263, 0.4861], ["B", 0.6383, 0.252, 0.7053], ["Sc", 0.8867, 0.0163, 0.7868], ["O", 0.2107, 0.7504, 0.3331], ["B", 0.8886, 0.0509, 0.4036], ["O", 0.3722, 0.9889, 0.6573], ["Sc", 0.124, 0.2781, 0.717], ["B", 0.9708, 0.8933, 0.4372], ["O", 0.4222, 0.2168, 0.8866], ["O", 0.1686, 0.8002, 0.6918], ["O", 0.8558, 0.9546, 0.6359], ["B", 0.2308, 0.9526, 0.8444], ["O", 0.5922, 0.0645, 0.3565], ["O", 0.0799, 0.6219, 0.7972], ["O", 0.5471, 0.3751, 0.2507], ["Sc", 0.1956, 0.7923, 0.4132], ["O", 0.11, 0.155, 0.7771], ["O", 0.2884, 0.1408, 0.6422], ["B", 0.1646, 0.7157, 0.8324], ["O", 0.556, 0.4287, 0.8433], ["B", 0.9369, 0.0581, 0.6665], ["B", 0.1246, 0.4785, 0.3016], ["O", 0.8807, 0.3596, 0.7985], ["B", 0.122, 0.8689, 0.5839], ["O", 0.3891, 0.8367, 0.4065], ["B", 0.6621, 0.0898, 0.5322], ["O", 0.6753, 0.3771, 0.7331], ["Sc", 0.1711, 0.6297, 0.7274], ["O", 0.668, 0.4749, 0.3285], ["O", 0.809, 0.4874, 0.2355], ["B", 0.2349, 0.4969, 0.6313], ["O", 0.67, 0.9743, 0.5398], ["O", 0.4172, 0.6192, 0.8573], ["O", 0.2451, 0.2263, 0.3054], ["O", 0.97, 0.9891, 0.4003], ["O", 0.6752, 0.6691, 0.8441], ["O", 0.3706, 0.4827, 0.5026], ["O", 0.9114, 0.8706, 0.4833], ["O", 0.8258, 0.9139, 0.2942], ["B", 0.0874, 0.6703, 0.313], ["O", 0.4983, 0.2221, 0.6796], ["O", 0.4196, 0.3611, 0.3898], ["O", 0.7819, 0.0049, 0.4338], ["O", 0.6447, 0.408, 0.5334], ["O", 0.6031, 0.6938, 0.4548], ["O", 0.6872, 0.1766, 0.5744], ["O", 0.3399, 0.1293, 0.3628], ["O", 0.6917, 0.9865, 0.7848], ["O", 0.3477, 0.3717, 0.8847], ["O", 0.6596, 0.0266, 0.6469], ["O", 0.3873, 0.5825, 0.3892], ["O", 0.3317, 0.6218, 0.7732], ["B", 0.0134, 0.3887, 0.7948], ["O", 0.8496, 0.662, 0.7977], ["Sc", 0.9674, 0.7063, 0.6608], ["O", 0.8636, 0.4371, 0.3952], ["O", 0.9147, 0.4828, 0.4829], ["O", 0.8127, 0.8506, 0.7462], ["B", 0.1524, 0.0635, 0.6386], ["Sc", 0.2455, 0.5007, 0.4415], ["B", 0.2149, 0.1336, 0.7928], ["B", 0.7345, 0.162, 0.629], ["Sc", 0.8339, 0.4676, 0.3185], ["O", 0.3202, 0.5036, 0.5919], ["B", 0.4439, 0.339, 0.8708], ["B", 0.5691, 0.457, 0.294], ["O", 0.7785, 0.7085, 0.678], ["O", 0.7197, 0.2661, 0.6588], ["O", 0.5268, 0.2358, 0.4177], ["O", 0.2782, 0.7131, 0.8486], ["B", 0.4284, 0.2468, 0.3899], ["O", 0.2813, 0.5947, 0.6677], ["O", 0.3782, 0.8396, 0.7202], ["O", 0.1805, 0.7628, 0.4956], ["O", 0.1418, 0.8158, 0.8491], ["Sc", 0.7375, 0.3791, 0.5917], ["O", 0.0845, 0.9292, 0.6229], ["O", 0.5867, 0.8101, 0.3197], ["O", 0.057, 0.7307, 0.5868], ["Sc", 0.6933, 0.3708, 0.4615], ["O", 0.9764, 0.6851, 0.3177], ["H", 0.8677, 0.507, 0.2055], ["H", 0.7144, 0.4367, 0.2245], ["H", 0.8241, 0.9857, 0.2753], ["H", 0.4673, 0.3572, 0.2315], ["H", 0.1814, 0.2729, 0.8942], ["H", 0.4304, 0.6622, 0.8909], ["H", 0.3674, 0.4615, 0.8728], ["H", 0.861, 0.8802, 0.8773]]}, "definitions": "The barrier for holes is the channel's valence edge less the insulator's, and that for electrons is the insulator's conduction edge less the channel's. By our own rule, the glass's valence edge passes over one filled level for every 20 anions, which in oxides usually puts it 0.2 to 0.7 eV under the highest, and with nitrogen can put it further. Its conduction edge passes over up to as many empty levels that are spread over fewer than ten atoms.", "run_times": ["r²SCAN and HSE06 on the channel in our DFT code, 2 runs (3 to 12 atoms): 24 to 45 s each on 16 vCPUs (AMD EPYC, Intel Xeon).", "melt, quench and vibrations of the glass with PET-MAD, 6 runs (120 atoms): 2,357 to 3,299 s each on 4 vCPUs (AMD EPYC).", "r²SCAN relaxation of the glass in our DFT code, 6 runs (120 atoms): 150 to 556 s each on 16 vCPUs (AMD EPYC).", "levels of the glass in our DFT code, once with HSE06 and twice with dielectric-dependent PBE0, 6 runs (120 atoms): 279 to 596 s each on 16 vCPUs (AMD EPYC, Intel Xeon).", "melt and quench of the film with PET-MAD, 16 runs (157 atoms): 1,929 to 2,889 s each on 4 vCPUs (AMD EPYC).", "relaxation of the sheet on the film with PET-MAD and D3, 16 runs (193 atoms): 492 to 846 s each on 4 vCPUs (AMD EPYC).", "r²SCAN+rVV10 relaxation of the stack in our DFT code, 16 runs (193 atoms): 77 to 153 s each on 16 vCPUs (AMD EPYC, Intel Xeon)."]}